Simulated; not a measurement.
{"formula": "Y4PdSe2S", "space_group": "P2/m", "property": "band gap", "method": {"name": "HSE06, without phonons or spin–orbit coupling", "program": "dft", "known_error": "In our tests HSE06 closed several narrow gaps, of up to 0.3 eV, and an optical one of 0.75 eV. A zero can also be false where the real crystal has a lower symmetry."}, "notes": ["The calculation keeps the crystal's symmetry, so it could miss a gap that needs orbitals or charges to order, or atoms to pair."], "values": {"band_gap_eV": 0.0}, "structure": {"cell": {"a": 7.088, "b": 3.973, "c": 7.073, "beta": 109.18}, "sites": [["Y", "2m", 0.2375, 0, 0.7425], ["Y", "2n", 0.2333, 0.5, 0.2415], ["Pd", "1a", 0, 0, 0], ["Se", "1e", 0.5, 0.5, 0], ["Se", "1g", 0.5, 0, 0.5], ["S", "1f", 0, 0.5, 0.5]], "relaxed_in": "r²SCAN", "starting_structure": "a calculated one from the Alexandria database"}, "ground_state": {"method": "r²SCAN", "program": "dft", "energy_above_hull_meV_per_atom": 33, "band_gap_eV": 0.0, "magnetic_order": "none"}, "run_times": {"this_property": ["HSE06 single point with band energies (8 atoms, 80 k-points, bands at 10 k-points): 23 s on 16 vCPUs (AMD EPYC).", "HSE06 single point (8 atoms, 80 k-points): 19 s on 16 vCPUs (AMD EPYC).", "Together these used 11 vCPU-minutes."]}}